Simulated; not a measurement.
{"formula": "MgCuBi", "space_group": "F-43m", "property": "band gap", "method": {"name": "HSE06, without phonons or spin–orbit coupling, but for the values that name the coupling", "program": "dft", "known_error": "In our tests HSE06 closed several narrow gaps, of up to 0.3 eV, and an optical one of 0.75 eV. A zero can also be false where the real crystal has a lower symmetry."}, "structure": {"cell": {"a": 6.36}, "sites": [["Mg", "4a", 0, 0, 0], ["Cu", "4c", 0.25, 0.25, 0.25], ["Bi", "4b", 0.5, 0.5, 0.5]], "relaxed_in": "r²SCAN", "starting_structure": "a calculated one from the Materials Project"}, "values": {"band_gap_eV": 0.0, "band_gap_with_spin_orbit_eV": 0.0}, "ground_state": {"method": "r²SCAN", "program": "dft", "energy_above_hull_meV_per_atom": 29, "band_gap_eV": 0.0, "band_gap_with_spin_orbit_eV": 0.0, "magnetic_order": "none"}, "notes_on_the_results": {"notes": ["When HSE06 is made self-consistent with spin–orbit coupling, there is still no gap."]}, "run_times": {"this_property": ["HSE06 single point with band energies (3 atoms, 6×6×6 k-mesh, bands at 1 k-point): 11 s on 16 vCPUs (AMD EPYC).", "r²SCAN+SOC single point with band energies (3 atoms, 432 k-points, with a search for the band edges): 11 s on 4 vCPUs (AMD EPYC).", "HSE06+SOC single point (3 atoms, 6×6×6 k-mesh): 42 s on 16 vCPUs (Intel Xeon).", "Together these used 15 vCPU-minutes."]}}